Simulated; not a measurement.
{"material": "WTe₂ on PtS₂", "family": "stacked monolayers of transition-metal dichalcogenides", "design": {"first": "PtS2", "second": "WTe2"}, "what": "The band offsets of one monolayer on another. The barrier for an electron is the second sheet's conduction edge less the first's, and for a hole the first's valence edge less the second's. Where a sheet's two faces are of different elements, the one named last faces the other sheet. A polar sheet's free structure may be given either way up. No sheet's stability was tested. Structures are Cartesian, in Å.", "method": "Each free sheet is relaxed in r²SCAN+rVV10 within its structure type, after a rough relaxation in PBEsol. Its band edges against the vacuum are HSE06's, with r²SCAN's shift by spin–orbit coupling. A slightly strained common cell, relaxed in r²SCAN+rVV10, adds the dipole that joining makes. It stands for a twisted or incommensurate stack, on which the spacing and binding depend. The sheets' mixing of states and screening of each other are left out, as are excitons, and an alloy is one ordered cell. All is in VASP, without spin polarisation.", "check_against_measurements": {"summary": "Five measured barriers for electrons, all between dichalcogenides of Mo, W or Pt, were missed by 0.07 eV on average, and the difference between two that share a sheet by 0.13 eV, against 0.29 for predicting no change. Three are differences of excitons' energies that neglect their binding, so are probably too small (Baranowski 2017, Catanzaro 2023, Zhao 2024), one is converted from a valence offset (Li 2021, with Goryca 2019's gaps), and the only one from tunnelling spectra was missed by 0.26 eV (Zhang 2025). No polar sheet, no sheet of Zr, Hf or Pd, and no gap or binding energy was checked.", "properties": {"barrier for electrons": {"bar": "missed, with only five measured junctions and four independent changes, where it asks for six of each (their error in a change was 0.13 eV, against 0.29 for predicting none)", "least_change_taken_as_resolved": "0.3 eV"}}, "failed": {"barrier for holes": "an error in a change of 1.12 eV, against a bar of 0.35 and 1.07 for predicting no change, mostly through three doubtful measurements among nine"}}, "warnings": ["This is the prismatic form of WTe₂. The monolayer that is grown has the distorted 1T′ structure instead, with a far smaller gap (Tang et al., arXiv:1703.03151)."], "first": {"name": "PtS2", "formula": "PtS2", "structure_type": "octahedra, like CdI₂", "edges_against_the_facing_vacuum_eV": {"r2SCAN": {"valence": -6.638, "conduction": -4.574}, "HSE06": {"valence": -7.033, "conduction": -4.344}, "HSE06_with_spin_orbit_shift": {"valence": -6.944, "conduction": -4.323}}, "edges_in_this_cell's_zone": ["0.49 Å⁻¹ from Γ", "0.46 Å⁻¹ from Γ"], "gap_eV": 2.621, "least_direct_gap_eV": 2.742, "vacuum_rise_from_far_to_facing_side_eV": -0.0, "before_relaxing": {"symbols": ["S", "Pt", "S"], "cell": [[3.4463, 0.0, 0.0], [-1.72315, 2.984583, 0.0], [0.0, 0.0, 16.719636]], "positions": [[-0.0, 1.989722, 7.0], [0.0, 0.0, 8.359818], [1.72315, 0.994861, 9.719636]]}, "relaxed": {"symbols": ["S", "Pt", "S"], "cell": [[3.526141, 0.0, 0.0], [-1.76307, 3.053728, 0.0], [0.0, 0.0, 16.491463]], "positions": [[-0.0, 2.035818, 7.0], [-0.0, 0.0, 8.245732], [1.76307, 1.017909, 9.491463]]}}, "second": {"name": "WTe2", "formula": "WTe2", "structure_type": "trigonal prisms, like MoS₂", "edges_against_the_facing_vacuum_eV": {"r2SCAN": {"valence": -4.834, "conduction": -3.668}, "HSE06": {"valence": -4.999, "conduction": -3.532}, "HSE06_with_spin_orbit_shift": {"valence": -4.718, "conduction": -3.578}}, "edges_in_this_cell's_zone": ["K", "K"], "gap_eV": 1.139, "least_direct_gap_eV": 1.139, "vacuum_rise_from_far_to_facing_side_eV": -0.0, "before_relaxing": {"symbols": ["Te", "W", "Te"], "cell": [[3.6025, 0.0, 0.0], [-1.80125, 3.119857, 0.0], [0.0, 0.0, 17.598054]], "positions": [[-0.0, 2.079904, 7.0], [0.0, 0.0, 8.799027], [-0.0, 2.079904, 10.598054]]}, "relaxed": {"symbols": ["Te", "W", "Te"], "cell": [[3.541878, 0.0, 0.0], [-1.770939, 3.067357, 0.0], [0.0, 0.0, 17.598324]], "positions": [[-0.0, 2.044904, 7.0], [-0.0, 0.0, 8.799162], [-0.0, 2.044904, 10.598324]]}}, "alignment": "type II, with electrons in PtS₂ and holes in WTe₂, 0.60 eV apart", "barriers_from_first_into_second_eV": {"electron": 0.536, "hole": -2.017}, "stack": {"principal_strains": [[0.0022, 0.0022], [-0.0022, -0.0022]], "spacing_A": 3.602, "rigid_binding_meV_per_A2": 16.27, "rise_of_second_sheet_by_the_dipole_eV": -0.209, "before_relaxing": {"symbols": ["S", "Pt", "S", "S", "Pt", "S", "S", "Pt", "S", "S", "Pt", "S", "S", "Pt", "S", "S", "Pt", "S", "S", "Pt", "S", "Te", "W", "Te", "Te", "W", "Te", "Te", "W", "Te", "Te", "W", "Te", "Te", "W", "Te", "Te", "W", "Te", "Te", "W", "Te"], "cell": [[9.350133, 0.0, 0.0], [4.675066, 8.097454, 0.0], [0.0, 0.0, 23.581787]], "positions": [[9.350133, 5.398304, 7.0], [8.014399, 6.940675, 8.245732], [7.346533, 5.012711, 9.491463], [3.339333, 4.241524, 7.0], [11.353733, 5.783896, 8.245732], [10.685867, 3.855931, 9.491463], [6.678666, 3.084745, 7.0], [5.342933, 4.627117, 8.245732], [4.675067, 2.699152, 9.491463], [10.018, 1.927966, 7.0], [8.682266, 3.470338, 8.245732], [8.0144, 1.542373, 9.491463], [4.0072, 0.771187, 7.0], [2.671466, 2.313558, 8.245732], [2.0036, 0.385594, 9.491463], [12.021599, 7.711862, 7.0], [6.0108, 1.156779, 8.245732], [10.018, 7.326269, 9.491463], [6.010799, 6.555083, 7.0], [0.0, 0.0, 8.245732], [4.0072, 6.16949, 9.491463], [11.663733, 5.182711, 16.581787], [10.995866, 7.110675, 14.782625], [11.663733, 5.182711, 12.983463], [8.324399, 4.025931, 16.581787], [7.656533, 5.953896, 14.782625], [8.324399, 4.025931, 12.983463], [1.645733, 1.712373, 16.581787], [10.328, 3.640338, 14.782625], [1.645733, 1.712373, 12.983463], [4.985066, 2.869152, 16.581787], [4.3172, 4.797117, 14.782625], [4.985066, 2.869152, 12.983463], [7.656533, 0.555594, 16.581787], [6.988666, 2.483558, 14.782625], [7.656533, 0.555594, 12.983463], [8.992266, 7.496269, 16.581787], [3.649333, 1.326779, 14.782625], [8.992266, 7.496269, 12.983463], [5.652932, 6.33949, 16.581787], [0.31, 0.17, 14.782625], [5.652932, 6.33949, 12.983463]]}, "relaxed": {"symbols": ["S", "Pt", "S", "S", "Pt", "S", "S", "Pt", "S", "S", "Pt", "S", "S", "Pt", "S", "S", "Pt", "S", "S", "Pt", "S", "Te", "W", "Te", "Te", "W", "Te", "Te", "W", "Te", "Te", "W", "Te", "Te", "W", "Te", "Te", "W", "Te", "Te", "W", "Te"], "cell": [[9.350133, 0.0, 0.0], [4.675066, 8.097454, 0.0], [0.0, 0.0, 23.69425]], "positions": [[9.350487, 5.399, 7.000365], [8.014555, 6.940528, 8.244911], [7.345481, 5.013811, 9.487593], [3.339479, 4.240691, 7.0], [11.353638, 5.783532, 8.244109], [10.684668, 3.855154, 9.489344], [6.678908, 3.085398, 7.000299], [5.342881, 4.627765, 8.244067], [4.671836, 2.697567, 9.477819], [10.016013, 1.928409, 7.000896], [8.682689, 3.470948, 8.243743], [8.017131, 1.547223, 9.484126], [4.00716, 0.77114, 7.000547], [2.67066, 2.313283, 8.243355], [2.003788, 0.382443, 9.486945], [12.021607, 7.710264, 7.001272], [6.011244, 1.156621, 8.242646], [10.022673, 7.324912, 9.484389], [6.012169, 6.555706, 7.00196], [0.000117, -0.000413, 8.244313], [4.00505, 6.170478, 9.48817], [11.663674, 5.182905, 16.693681], [10.995567, 7.11019, 14.890599], [11.663137, 5.183263, 13.084346], [8.32441, 4.025839, 16.693803], [7.655909, 5.953052, 14.890976], [8.327424, 4.023942, 13.08561], [1.64583, 1.71233, 16.693804], [10.328604, 3.640885, 14.891454], [1.644547, 1.716657, 13.08631], [4.985221, 2.869165, 16.69425], [4.316857, 4.798306, 14.891639], [4.987821, 2.870681, 13.095504], [7.656501, 0.555364, 16.69393], [6.990186, 2.482286, 14.8917], [7.6543, 0.551416, 13.088687], [8.992119, 7.496129, 16.693899], [3.648668, 1.327612, 14.891735], [8.98836, 7.496568, 13.088927], [5.653088, 6.339404, 16.693562], [0.309723, 0.170036, 14.890216], [5.654736, 6.339467, 13.084852]]}}, "run_times": ["r²SCAN+rVV10 relaxation of a free sheet in VASP, on 9×9 k-points, 2 runs (3 atoms): 196 to 290 s each on 16 vCPUs (Intel Xeon).", "r²SCAN and HSE06 bands of a free sheet in VASP, on 18×18 k-points, 2 runs (3 atoms): 285 to 364 s each on 16 vCPUs (AMD EPYC).", "r²SCAN bands of a free sheet with spin–orbit coupling in VASP, on 36×36 k-points, 2 runs (3 atoms): 313 to 452 s each on 16 vCPUs (AMD EPYC).", "r²SCAN+rVV10 search for the stack's spacing in VASP, on 3×3 k-points (42 atoms): 2,221 s on 16 vCPUs (AMD EPYC).", "r²SCAN+rVV10 relaxation of the stack in VASP, on 3×3 k-points (42 atoms): 1,289 s on 16 vCPUs (AMD EPYC).", "r²SCAN+rVV10 energy and dipole of the stack in VASP, on 3×3 k-points (42 atoms): 569 s on 16 vCPUs (AMD EPYC).", "r²SCAN+rVV10 energy and dipole of the stack's lower sheet in VASP, on 3×3 k-points (21 atoms): 345 s on 16 vCPUs (AMD EPYC).", "r²SCAN+rVV10 energy and dipole of the stack's upper sheet in VASP, on 3×3 k-points (21 atoms): 999 s on 16 vCPUs (AMD EPYC)."]}